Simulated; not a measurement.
{"formula": "CaBi2RhO6", "space_group": "P2_1/c", "property": "orbital make-up of the electronic states", "method": {"name": "r²SCAN, with Löwdin's projections of the states", "program": "our DFT code", "known_error": "In our tests on 61 crystals, our DFT code and VASP agreed within 0.05 eV on a centre and 1 point on a share nine times in ten, but another choice of orbitals often changes a share by 10 to 60% of itself, and typically moves a centre by 0.1 eV, or by 0.3 for an early metal's d and 0.7 for a metal's p."}, "notes": ["Our DFT code projects the states on free atoms' orbitals, made orthogonal by Löwdin's method, and our own script averages over energy, so counts and shares are approximate.", "A shell's centre is the mean energy of the middle 80% of its filled states, over all its element's atoms, and its marks are the means around their 10% and 90% points. Its count includes its share of the bonds, so a formally empty shell has one too.", "What a shell has below the lowest energy that is counted, as in the 2s bands of N, O and F, is left out, so its count can be short.", "Energies are from the Fermi level, and states are counted down to −12 eV, or −17 for Bi 6s. A shell may have gaps between its marks, so its centre is a mean and needn't be a level. Weight in a distant band can pull a mark far out, and the centre too.", "Densities of states are of both spins, and are converged to about 5%, except beside narrow peaks and in dips. Those at the Fermi level are averaged over about 0.1 eV, so beside a steep edge they take in its tail.", "The rest of the states lies in shells that aren't named, such as most elements' outer s, or in no orbital, as between the atoms. Most metals' empty p shells aren't projected on, so their neighbours' counts and shares take in part of that weight.", "The empty d shell of Ca is projected on for the shares, and not for the counts.", "The d shell of Ca is wide enough to take in part of the neighbours' states, so its weight at the Fermi level can be too high.", "These states are calculated without spin–orbit coupling, which would split Bi 6p.", "The remaining notes are on the crystal's structure and ground state.", "Without a U, r²SCAN can turn an insulating oxide or halide with moments into a metal.", "The magnetic orders were compared without spin–orbit coupling, which is strong on Rh, and can change which is lowest.", "r²SCAN can give a metal moments that are too large, or that the real one lacks, and can choose the wrong order."], "structure": {"cell": {"a": 5.494, "b": 6.149, "c": 9.741, "beta": 123.62}, "sites": [["Ca", "2a", 0, 0, 0], ["Bi", "4e", 0.2284, 0.0632, 0.7204], ["Rh", "2d", 0.5, 0, 0.5], ["O", "4e", 0.159, 0.07, 0.2719], ["O", "4e", 0.1992, 0.6607, 0.0207], ["O", "4e", 0.3921, 0.2444, 0.0805]], "relaxed_in": "r²SCAN", "starting_structure": "a calculated one from the Alexandria database"}, "values": {"filled_shells": {"Bi 6s": {"electrons_per_atom": 1.7, "centre_eV": -9.3, "lower_mark_eV": -10.9, "upper_mark_eV": -2.2}, "Bi 6p": {"electrons_per_atom": 1.4, "centre_eV": -4.34, "lower_mark_eV": -6.2, "upper_mark_eV": -1.2}, "Rh 4d": {"electrons_per_atom": 7.0, "centre_eV": -3.21, "lower_mark_eV": -6.1, "upper_mark_eV": -0.4}, "O 2p": {"electrons_per_atom": 5.0, "centre_eV": -3.57, "lower_mark_eV": -6.0, "upper_mark_eV": -1.5}}, "states_at_the_fermi_level_per_eV_per_atom": 0.24, "mean_states_per_eV_per_atom_in_ranges_from_the_fermi_level": {"−1.5 to 0 eV": 0.4, "−0.3 to 0 eV": 0.29, "0 to 0.3 eV": 0.32, "0 to 1.5 eV": 0.067}, "shares_at_the_fermi_level_percent": {"Rh 4d": 49, "O 2p": 40, "Bi 6p": 4, "Bi 6s": 3, "Ca 3d": 1, "the rest": 2}, "states_at_the_fermi_level_per_eV_per_atom_of_its_element": {"Ca 3d": 0.029, "Bi 6s": 0.032, "Bi 6p": 0.05, "Rh 4d": 1.15, "O 2p": 0.16}}, "ground_state": {"method": "r²SCAN", "program": "our DFT code", "energy_above_hull_meV_per_atom": 40, "magnetic_order": "ferromagnetic"}, "notes_on_the_results": {"notes": ["Within 1.5 eV of the Fermi level the density of states, per eV and atom and averaged over about 0.1 eV, is highest (0.57) at −0.65 eV. Within 1.5 eV of the Fermi level it is lowest (0.000) at +1.05 eV."]}, "run_times": {"this_property": ["Our DFT code, r²SCAN single point with density of states, 2 runs (20 atoms, 210 k-points, 1,056-point k-mesh for the density of states, spin-polarised): 2.2 to 2.6 min each on 16 vCPUs (AMD EPYC).", "Of these, the runs added for the analysis of the shells (methods run: r²SCAN) used 42 vCPU-minutes.", "Of these, the runs added for the analysis of the Fermi level (methods run: r²SCAN) used 36 vCPU-minutes.", "A calculation may also rest on runs that weren't added for it."]}}